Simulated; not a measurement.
{"formula": "La3Rh8Pt", "space_group": "R-3m", "property": "relaxed structure and formation energy", "method": {"name": "r²SCAN", "program": "dft", "known_error": "On alloys and other crystals with few anions or none in our tests, it missed measured formation enthalpies by 0.05 eV per atom and volumes by 1.5% on average. Its competing phases and elements may have used any of our builds. Put on one zero, their energies agreed within 0.13 meV per atom in nine of ten, but about one magnetic run in fifty ended in another state."}, "notes": ["A learned potential took the relaxation's first steps, and DFT finished it. No distortion of lower symmetry was looked for, except any that an order of spins or orbitals brings, so the crystal may be unstable against one.", "The values with spin–orbit coupling rest on a further run, with no atom moved. All the others leave it out.", "The hull is built from a list of measured and predicted phases of these elements, in the same method. Most of those were relaxed by a learned potential and then loosely by DFT, which in a few left the potential's cell as it was.", "In our tests the cohesive energies of 22 transition metals missed by 0.4 eV per atom on average, and a compound carries its elements' errors in proportion.", "The states at the Fermi level are averaged over about 0.1 eV.", "A label such as La1 counts that element's sites, in the structure's order.", "The formation energy is relative to double hcp La, fcc Rh and fcc Pt.", "Our list of phases has no other structure of this formula, so none was compared."], "structure": {"cell": {"a": 5.336, "c": 26.588}, "sites": [["La", "3a", 0, 0, 0], ["La", "6c", 0, 0, 0.1371], ["Rh", "6c", 0, 0, 0.3322], ["Rh", "18h", 0.1667, 0.8333, 0.2527], ["Pt", "3b", 0, 0, 0.5]], "relaxed_in": "r²SCAN", "before_relaxation": {"source": "a calculated one from the Open Quantum Materials Database", "space_group": "R-3m", "cell": {"a": 5.354, "c": 26.687}, "sites": [["La", "3a", 0, 0, 0], ["La", "6c", 0, 0, 0.1376], ["Rh", "6c", 0, 0, 0.3325], ["Rh", "18h", 0.1665, 0.8335, 0.2523], ["Pt", "3b", 0, 0, 0.5]]}}, "values": {"formation_energy_eV_per_atom": -0.628, "energy_above_hull_meV_per_atom": 0, "cohesive_energy_eV_per_atom": 5.71, "band_gap_eV": 0.0, "states_at_fermi_level_per_eV_per_atom": 0.85, "unenhanced_sommerfeld_coefficient_mJ_per_K2_per_mol_of_atoms": 2.01, "density_g_per_cm3": 10.91, "volume_Å3_per_atom": 18.21, "magnetic_order": "none", "formation_energy_with_spin_orbit_eV_per_atom": -0.626, "band_gap_with_spin_orbit_eV": 0.0, "states_at_fermi_level_with_spin_orbit_per_eV_per_atom": 0.86, "dimensions_of_bonding": 3, "is_polar": false, "nearest_neighbours_Å": {"Rh–Rh": 2.62, "Rh–Pt": 2.76, "La–Rh": 3.06}, "neighbours": {"La1": "18 Rh (6 at 3.08 and 12 at 3.42 Å) and 2 La at 3.65 Å", "La2": "9 Rh (6 at 3.06 and 3 at 3.44 Å), 3 Pt at 3.18 Å and 4 La (3 at 3.46 and 1 at 3.65 Å)", "Rh1": "9 Rh (3 at 2.62, 3 at 2.66 and 3 at 3.08 Å) and 3 La at 3.08 Å", "Rh2": "6 Rh (1 at 2.62, 1 at 2.66 and 4 at 2.67 Å), 1 Pt at 2.76 Å and 5 La (2 at 3.06, 2 at 3.42 and 1 at 3.44 Å) [icosahedron]", "Pt": "6 Rh at 2.76 Å and 6 La at 3.18 Å [icosahedron]"}, "lowest_mixture_of_other_formulas": [{"formula": "LaRh3", "space_group": "P6_3/mmc", "share_of_atoms": 0.667, "formation_energy_eV_per_atom": -0.553, "structure_is_from": "the Materials Project"}, {"formula": "LaRh2Pt", "space_group": "R-3m", "share_of_atoms": 0.333, "formation_energy_eV_per_atom": -0.751, "structure_is_from": "OQMD"}], "energy_above_that_mixture_meV_per_atom": -10}, "notes_on_the_results": {"notes": ["The relaxed crystal is itself among the listed phases, one from OQMD.", "No lower state came from starting with parallel or opposed spins."]}, "run_times": {"relaxation_and_ground_state": ["The learned potential PET-MAD, first guess at the structure, which DFT may not use (12 atoms): 17 s on 4 vCPUs (AMD EPYC).", "r²SCAN single point, 16 runs (12 atoms): from 13 s (200 k-points, light settings) to 34 s (196 k-points, spin-polarised, light settings) on 4 vCPUs (AMD EPYC), summing to 6.0 min.", "r²SCAN single point, 4 runs (spin-polarised, light settings): from 13 s (24 atoms, 98 k-points) to 34 s (24 atoms, 100 k-points) on 16 vCPUs, summing to 1.7 min.", "r²SCAN relaxation (12 atoms, 196 k-points, 4 steps): 12 s on 16 vCPUs (AMD EPYC).", "r²SCAN single point with band energies (12 atoms, 242 k-points, bands at 98 k-points): 13 s on 16 vCPUs (AMD EPYC).", "r²SCAN single point with density of states (12 atoms, 108 k-points, 864-point k-mesh for the density of states): 10 s on 16 vCPUs (AMD EPYC).", "r²SCAN+SOC single point with density of states (12 atoms, 108 k-points, 864-point k-mesh for the density of states): 29 s on 16 vCPUs (AMD EPYC).", "Together these used 69 vCPU-minutes."]}}